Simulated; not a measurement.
{"formula": "PbBi2Nb2O9", "space_group": "I4/mmm", "property": "electric field gradients and quadrupole couplings", "method": {"name": "r²SCAN", "program": "dft", "known_error": "In our tests on 74 crystals, 83 quadrupole couplings of various elements lay typically 10% from the measured ones, and within 25% four times in five, though small ones can be far off."}, "notes": ["The gradients are for atoms at rest. Vzz is the tensor's principal value of largest size. A coupling is the size of eQVzz/h, for the isotope's tabulated quadrupole moment Q (Stone, IAEA, INDC(NDS)-0833, 2021, and for Bi arXiv:2503.19488). A site's number counts its element's sites in the structure's order. The gradients are calculated with harder PAW data than usual, which can change the gradients at elements other than Bi by about a tenth.", "Spin–orbit coupling is left out, which can move the gradients at and beside Pb and Bi. In our tests it moved some heavy elements' by next to nothing, and Bi's in Bi₂Se₃ by over half.", "The remaining notes are on the crystal's structure and ground state.", "A real form can lie above another if it is made at high pressure or temperature. DFT can also misrank two forms, as r²SCAN puts rutile above anatase, and hcp Co above bcc.", "The gap in r²SCAN is typically 20 to 30% too narrow, by our tests."], "structure": {"cell": {"a": 3.917, "c": 24.678}, "sites": [["Pb", "2a", 0, 0, 0], ["Bi", "4e", 0, 0, 0.2007], ["Nb", "4e", 0, 0, 0.4119], ["O", "2b", 0, 0, 0.5], ["O", "4d", 0, 0.5, 0.25], ["O", "4e", 0, 0, 0.3363], ["O", "8g", 0, 0.5, 0.0803]], "relaxed_in": "r²SCAN", "starting_structure": "a calculated one from the Materials Project"}, "values": {"sites": {"Pb": {"Vzz_1e21_V_per_m2": 9.65, "asymmetry": 0.0}, "Bi": {"Vzz_1e21_V_per_m2": -20.2, "asymmetry": 0.0, "Vzz_axis": "along c", "isotope": "209Bi", "quadrupole_coupling_size_MHz": 206, "highest_NQR_line_MHz": 34.3}, "Nb": {"Vzz_1e21_V_per_m2": 1.41, "asymmetry": 0.0, "isotope": "93Nb", "quadrupole_coupling_size_MHz": 10.9, "highest_NQR_line_MHz": 1.82}, "O1": {"Vzz_1e21_V_per_m2": 0.71, "asymmetry": 0.0, "isotope": "17O", "quadrupole_coupling_size_MHz": 0.438, "highest_NQR_line_MHz": 0.131}, "O2": {"Vzz_1e21_V_per_m2": -1.39, "asymmetry": 0.0, "isotope": "17O", "quadrupole_coupling_size_MHz": 0.861, "highest_NQR_line_MHz": 0.258}, "O3": {"Vzz_1e21_V_per_m2": -3.84, "asymmetry": 0.0, "isotope": "17O", "quadrupole_coupling_size_MHz": 2.38, "highest_NQR_line_MHz": 0.713}, "O4": {"Vzz_1e21_V_per_m2": -0.93, "asymmetry": 0.78, "isotope": "17O", "quadrupole_coupling_size_MHz": 0.576, "highest_NQR_line_MHz": 0.158}}}, "ground_state": {"method": "r²SCAN", "program": "dft", "energy_above_hull_meV_per_atom": 29, "magnetic_order": "none"}, "notes_on_the_results": {"notes": ["By Löwdin's projections, Bi's p orbital along the axis of Vzz holds 0.58 electrons, and the two across it 0.50 each on average. These counts move charge from anions to cations, so they compare only between sites with like neighbours, and to about 0.03 electron. In our tests an imbalance of under 0.2 electron followed the gradient poorly.", "The remaining notes are on the crystal's structure and ground state.", "Another structure of this formula, one from the Materials Project in space group Cmc2_1, lies 29 meV per atom below the crystal."]}, "run_times": {"this_property": ["r²SCAN single point with electric field gradients (14 atoms, 200 k-points, 800 eV cutoff): 29 s on 4 vCPUs (AMD EPYC).", "r²SCAN single point (14 atoms, 200 k-points): 14 s on 4 vCPUs (AMD EPYC).", "Together these used 2.9 vCPU-minutes."]}}